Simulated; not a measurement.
{"formula": "TiCo3P2", "space_group": "C2/m", "property": "magnetic ground state among collinear orders", "method": {"name": "r²SCAN", "program": "dft", "known_error": "On metals of V to Ni other than oxides and halides in our tests, it told rightly whether a magnet has a net moment or is an antiferromagnet in 82 of 96, made strong magnets' net moments 14% too large on average, and gave moments to 13 of 22 that have no magnetic order. Its competing phases and elements may have used any of our builds. Put on one zero, their energies agreed within 0.13 meV per atom in nine of ten, but about one magnetic run in fifty ended in another state."}, "notes": ["The moments are spins alone, and a site's is that within a sphere whose radius is about 0.4 of its atom's shortest bond.", "A label such as Co1 counts that element's sites, in the structure's order.", "r²SCAN puts the magnetic metals Cr, Fe and Co too low in energy beside many of their compounds, so one that has been made can seem unstable, most of all where that element is among its competing phases.", "Plain r²SCAN's moments in the antiferromagnetic metals that we tested were about right where the measured ones are large, but 1 to 2 μB too high where those are about 2 μB or less. Plain r²SCAN also gives moments, small or large, to many metals that have no magnetic order."], "caution": "Some of these results are doubtful; see the notes after them.", "structure": {"cell": {"a": 14.393, "b": 3.487, "c": 8.688, "beta": 107.73}, "sites": [["Ti", "2a", 0, 0, 0], ["Ti", "4i", 0.1488, 0, 0.6843], ["Co", "2d", 0, 0.5, 0.5], ["Co", "4i", 0.0382, 0, 0.3302], ["Co", "4i", 0.2173, 0, 0.3892], ["Co", "4i", 0.3199, 0, 0.0359], ["Co", "4i", 0.3872, 0, 0.8035], ["P", "4i", 0.197, 0, 0.1321], ["P", "4i", 0.3607, 0, 0.5438], ["P", "4i", 0.457, 0, 0.2149]], "relaxed_in": "r²SCAN", "starting_structure": "a guess, made by putting other elements into a known structure and scaling its cell"}, "values": {"magnetic_order": "antiferromagnetic", "kind_of_order_is_decided_in_this_method": false, "net_moment_μB_per_formula_unit": 0.0, "site_moments_μB": {"Co1": [0.17, -0.17], "Co2": [0.32, -0.32], "Co3": [0.55, -0.55], "Co4": [0.04, -0.04], "Co5": [0.46, -0.46]}, "list_of_orders": [{"order": "spins opposed in none of the Co3–Co3 pairs at 2.55 Å, all of the Co2–Co2 pairs at 3.45 Å, all of the Co5–Co5 pairs at 3.95 Å and none of the Co2–Co3 pairs at 4.02 Å", "energy_meV_per_magnetic_atom": -0.4}, {"order": "the ground state's order (spins opposed in none of the Co3–Co3 pairs at 2.55 Å, none of the Co2–Co2 pairs at 3.45 Å, all of the Co5–Co5 pairs at 3.95 Å and none of the Co2–Co3 pairs at 4.02 Å)", "energy_meV_per_magnetic_atom": -0.4}, {"order": "parallel spins", "energy_meV_per_magnetic_atom": 0}]}, "ground_state": {"method": "r²SCAN", "program": "dft", "energy_above_hull_meV_per_atom": 87}, "notes_on_the_results": {"notes": ["By their coarse meshes of k-points, the list's energies can be several meV off.", "The magnetic order is undecided, since the lowest states are too close to rank with confidence. One of them has a net moment of 0.7 μB per formula unit, and the values are for another. Spins are parallel out to 3.68 Å, and opposed in all of the Co5–Co5 pairs at 3.93 Å and in none of the Co2–Co3 pairs at 4.02 Å. That leaves out the Co atoms with smaller moments.", "This is the lowest state found from 43 collinear starts. The list's distances and energies, per magnetic atom, are from rougher runs with fewer k-points, on the structure relaxed from parallel spins. With the two compared states relaxed and with the full k-points, this state lies 0.8 meV per magnetic atom below parallel spins. The list leaves out further states, from +1.9 up. The atoms that count as magnetic here are 2/3 of the Co."]}}